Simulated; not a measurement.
{"formula": "Cu2InBSe4", "space_group": "I-4", "property": "point defect", "of": {"defect": "In vacancy"}, "method": {"name": "r²SCAN supercell at one k-point, searched from several starting structures in PBEsol, corrected for its size, and set against HSE06's band edges", "program": "VASP 6.6.1, with our DFT code for the band edges and the permittivity, and pydefect 0.10.1 for the correction"}, "notes": ["The remaining notes are on the crystal's structure and ground state.", "r²SCAN puts Cu's and Ag's filled d levels too high, so such a compound's gap is typically 0.6 to 1.1 eV too narrow, and can close."], "caution": "Some of these results are doubtful; see the notes after them.", "structure": {"cell": {"a": 5.515, "c": 10.827}, "sites": [["Cu", "2a", 0, 0, 0], ["Cu", "2c", 0, 0.5, 0.25], ["In", "2b", 0, 0, 0.5], ["B", "2d", 0, 0.5, 0.75], ["Se", "8g", 0.2059, 0.2615, 0.8579]], "relaxed_in": "r²SCAN", "starting_structure": "a calculated one from the Open Quantum Materials Database"}, "values": {"host_band_gap_eV": 1.72, "stable_charges": null, "transition_levels": [{"charges": "0/-1", "above_valence_band_eV": null, "below_conduction_band_eV": null}, {"charges": "-1/-2", "above_valence_band_eV": null, "below_conduction_band_eV": null}, {"charges": "-2/-3", "above_valence_band_eV": null, "below_conduction_band_eV": null}], "formation_energy_with_fermi_level_at_valence_band_top_eV": {"+1": 1.92, "0": null, "-1": null, "-2": null, "-3": 3.76}, "formation_energy_with_fermi_level_in_mid_gap_eV": null, "growth_for_these_energies": {"favours_the_defect": "most", "chemical_potentials_from_elements_at_0_K_eV": {"In": -1.71}, "in_equilibrium_with": ["the phases into which the crystal would decompose, in its place", "solid BSe from our own calculations", "solid Cu₂InSe₃ from OQMD", "solid BSe₂ from the Materials Project", "solid Cu₃BSe₄ from Alexandria"]}, "opposite_growth": {"chemical_potentials_from_elements_at_0_K_eV": {"In": -1.47}, "in_equilibrium_with": ["the phases into which the crystal would decompose, in its place", "solid BSe from our own calculations", "solid Cu₂InSe₃ from OQMD", "solid B₇Se₃ from our own calculations", "solid CuInSe₂ from the Materials Project"], "adds_to_formation_energy_eV": 0.24}, "unpaired_electrons": {"-1": null, "-2": 1, "-3": 0}}, "ground_state": {"method": "r²SCAN", "program": "our DFT code", "energy_above_hull_meV_per_atom": 51, "magnetic_order": "none"}, "notes_on_the_results": {"notes": ["Charges from +1 to −3 were calculated, in a supercell of 48 atoms whose images lie 10.3 Å apart. There, at one mean-value k-point, away from Γ, VASP relaxed 25 defect structures with PBEsol, and then, with r²SCAN, the best at each charge that the defect held. A relaxation stops, often at its first step in the second functional, once it is predicted to gain under 4 meV more in the first or 8 meV in the second, and that gain is counted. One that runs out of steps may have up to 50 meV left. The size correction (after Kumagai and Oba) uses a static permittivity of 11.8.", "Aligned by the mean electrostatic potential, HSE06's valence-band top lies 0.55 eV below r²SCAN's, and its conduction-band bottom 0.18 eV above r²SCAN's, whose gap is 0.98 eV with the supercell's settings. Unless it is said below, a deep level stays put while those edges move, so its depth changes by that edge's shift.", "The level (0/−1) isn't given: a further hole may well be held like the one before it, but this method can't show how deeply. At a charge of −1 and −2 the hole has a wide orbital made of the band's own states, so that hole's energy is counted from the valence-band top, and moves with it from r²SCAN to HSE06. It isn't clear whether one of its orbitals shifts with a band edge from r²SCAN to HSE06, which leaves its formation energy and its level (−2/−3) unsettled.", "At a charge of −3, its 4 nearest Se (at first 2.59 Å away) move about 0.25 Å inwards. At a charge of −2, with one unpaired electron and 58% of the atoms' spin on three Se and four Cu, its 4 nearest Se (at first 2.59 Å away) move about 0.2 Å inwards. At a charge of −1, with two unpaired electrons, its 4 nearest Se (at first 2.59 Å away) move about 0.2 Å inwards. At a charge of +1, one Se atom nearby moves 3.0 Å, into the empty site, and then has 3 Se at 2.48 to 2.77 Å.", "These energies put the crystal 51 meV per atom above its competing phases of other formulas, so it is taken as level with them, which narrows the chemical potentials' range or fixes them.", "At a charge of −3 the defect can capture a hole from the valence-band top, which frees 0.91 eV. Its luminescence isn't settled, since its level (−2/−3) turns on whether one of its orbitals moves with a band edge, which is in doubt, so these numbers are only for information. The atoms then move, by 1.2 amu^½ Å in mass-weighted distance, and give 0.06 eV to phonons, so the emission peaks at 0.85 eV. Of that relaxation, 0.03 eV is the correction for the cell's size, mostly for the ions' polarisation beyond it. The motion and its forces are only those within the cell. They relax too little within the cell for the phonons' energy to be told from noise, but by a classical estimate the band is 0.14 eV wide at half its height at 300 K. As it came, that energy is 34 meV, for a Huang–Rhys factor of 1.9, which is only for information. The two states' parabolas cross 2.8 eV up, which is the classical barrier to capture without light. Any error in HSE06's gap passes into these energies.", "At a charge of −1 at least one starting structure didn't settle, or rearranged the whole cell, and is left out. At a charge of −1 or above, the vacancy's holes can bond the anions around it in many ways. So further starting structures brought those anions together, or moved one towards the empty site. The most promising new structures, if any, were also relaxed in r²SCAN, and count where it finds them clearly lower. A still lower one isn't ruled out. The spin isn't settled, since with no unpaired electrons the charge of −1 lies only about 0.01 eV higher than with two.", "These further numbers aren't settled. By r²SCAN's own states, at +1, 0, −1, −2 and −3, (0/−1) lies 0.99 eV inside the valence band. A carrier in a wide orbital is counted from its band edge there, and moves with it from r²SCAN to HSE06. The energy of a hole in a wide orbital depends on the cell. At its one k-point, the perfect crystal's highest filled level lies 0.09 eV below the valence-band top. At a charge of −2 the search for a trapped hole found one that is bound by 1.09 eV, but only 17% of it lies on its leading atom. The distortion that traps the hole costs 0.24 eV, so that its light would peak at 0.39 eV.", "Whether a charge more positive than 0 is stable isn't known, since that turns on an energy that this method can't give.", "These numbers aren't settled, and are only for information. The charges that came out stable are +1, −1, −2 and −3. With the Fermi level at the valence-band top, the formation energy came out at 2.29 eV or less at a charge of 0, 2.38 eV at −1 and 2.84 eV at −2. A bound isn't a run's energy, but that of the next charge with a weakly bound carrier added. Counted from the valence-band top, the runs put the level (+1/−1) at 0.23 eV, the level (−1/−2) at 0.47 eV and the level (−2/−3) at 0.91 eV. In mid-gap the formation energy came out at 1.13 eV.", "With the Fermi level less than 0.46 eV below the conduction-band bottom its energy is below zero, so it would form until it had pushed the Fermi level back. No growth is in equilibrium with so unstable a crystal. Its own atoms' chemical potentials are on average 0.05 eV higher than those that are used, and one element's may be many times that, which would shift the formation energies, but not the levels.", "The size correction reaches 2.5 eV, so the energy at a charge of −3 is less sure. Each charge's spin was chosen at a k-point that splits degenerate levels, and in PBEsol unless another came close there, so a higher one may be the true one. At a charge of +1 it has in effect become Se on In's site beside a vacancy of Se. No barrier to that change was calculated, so a plain vacancy may persist, with other levels. Only the nearest neighbours are listed, so longer bonds may be left out."], "on_the_method": {"known_error": "This sort of defect wasn't checked systematically, but donors' levels deeper than 0.1 eV were 0.4 eV from measured ones on average, and anion vacancies' 0.6 eV; formation energies were 0.5 eV off for Schottky and Frenkel pairs, nearly all in halides, and a like calculation of neutral oxygen vacancies was 0.8 eV off."}}, "run_times": {"this_property": ["Our DFT code, r²SCAN single point (8 atoms, 4×4×4 k-mesh): 8 s on 4 vCPUs (AMD EPYC).", "Our DFT code, HSE06 single point with band energies (8 atoms, 5×5×5 k-mesh, bands at 2 k-points): 72 s on 16 vCPUs (AMD EPYC).", "Our DFT code, r²SCAN single point with band energies (8 atoms, 128 k-points, bands at 4 k-points): 11 s on 4 vCPUs (AMD EPYC).", "Our DFT code, r²SCAN DFPT Γ-point phonons, permittivity and Born charges with their ground state (8 atoms, 128 k-points, 432-point k-mesh for the density and further k-points of its own for the field's response): 2.2 min on 16 vCPUs (AMD EPYC).", "pydefect, finite-size charge corrections, 33 runs: 2 to 4 s each on 4 vCPUs, summing to 81 s.", "Its runs, timed or not, include those on the perfect crystal, and any on an element, but not those behind its hull of competing phases."]}}